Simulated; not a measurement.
{"formula": "K2PoCl8", "space_group": "C2/m", "property": "Bader charges", "method": {"name": "r²SCAN+rVV10, with Bader's analysis of the density", "program": "our DFT code", "known_error": "In our tests on over 100 crystals, our DFT code's and VASP's mean charges of an element differed by 0.01 e in the median, and by about 0.3 e at most, in perchlorates, where our DFT code's match a calculation with all the electrons."}, "notes": ["Sites are numbered by element in the order of the structure's list, and are given only where an element's atoms differ by 0.05 e or more.", "A Bader charge is not an oxidation state: in a salt it's usually smaller, and in an alloy it also counts how the atoms share the space.", "Our own script averages the atoms' charges, and gives any maximum of the density on a bond between two like atoms of a non-metal or metalloid to those atoms.", "The values leave out spin–orbit coupling.", "The remaining notes are on the crystal's structure and ground state.", "Nearly all the compounds of Po from which the hull is built are copies of like elements' compounds, so a missing competing phase is likelier than usual.", "Without spin–orbit coupling, the gap in r²SCAN+rVV10 of a compound of Pb, Bi or Po can be far wider than the real one, as it is in PbTe and Bi₂Te₃.", "With spin–orbit coupling a gap in r²SCAN+rVV10 is usually too narrow, so it needn't be nearer the real one than the gap without."], "values": {"mean_charges_e": {"K": 0.88, "Po": 2.04, "Cl": -0.48}, "charges_of_unlike_sites_e": {"Cl1": -0.57, "Cl2": -0.07, "Cl3": -0.63}, "mean_basin_volumes_Å3": {"K": 21.5, "Po": 18.5, "Cl": 33.5}}, "structure": {"cell": {"a": 11.398, "b": 9.023, "c": 7.794, "beta": 115.71}, "sites": [["K", "4i", 0.2623, 0, 0.6219], ["Po", "2a", 0, 0, 0], ["Cl", "4i", 0.2245, 0, 0.9861], ["Cl", "4i", 0.4224, 0, 0.3671], ["Cl", "8j", 0.085, 0.1983, 0.2711]], "relaxed_in": "r²SCAN+rVV10", "starting_structure": "a guess, made by putting other elements into another crystal's structure, with its cell estimated from like compounds, by learned potentials and a fit to DFT's volumes"}, "ground_state": {"method": "r²SCAN+rVV10", "program": "our DFT code", "energy_above_hull_meV_per_atom": 52, "magnetic_order": "none"}, "notes_on_the_results": {"notes": ["The basins leave out 9% of the cell, where the density is under 0.001 electrons per bohr³."]}, "run_times": {"this_property": ["Our DFT code, r²SCAN+rVV10 single point with Bader charges (11 atoms, 100 k-points): 17 s on 16 vCPUs (Intel Xeon)."]}}